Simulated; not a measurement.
{"formula": "RuSb2", "space_group": "Pnnm", "property": "band gap", "method": {"name": "HSE06, without phonons or spin–orbit coupling, but for the values that name the coupling", "program": "dft", "known_error": "In our tests on 13 compounds of Ru, Rh or Os without moments, to which it gave under 2.3 eV, HSE06's gap was always wider than the measured one, by 0.35 eV on average."}, "notes": ["HSE06's band edges were sought on its k-mesh, at points where the ground state's bands lie at or near their edges, and where its own levels pointed to a narrower gap. So a place that symmetry doesn't fix is usually taken from those bands, and is only rough.", "The change that spin–orbit coupling makes to the gap is from HSE06 made self-consistent with it.", "Coordinates of k are in the reciprocal axes of the conventional cell."], "values": {"band_gap_eV": 0.49, "gap_type": "indirect", "valence_top_at": "zone-boundary point k = (0.5, 0.5, 0.5)", "conduction_bottom_at": "near k = (0, 0, 0.28)", "least_direct_gap_eV": 0.9, "least_direct_gap_at": "near k = (0, 0.29, 0.26)", "band_gap_with_spin_orbit_eV": 0.52, "least_direct_gap_with_spin_orbit_eV": 0.91}, "measured": ["The measured band gap is 0.29 eV, above 250 K, from thermally activated resistivity, on a single crystal, taken here to be of the form with space group Pnnm (Sun et al., arXiv:0910.0784, 2009).", "A measured gap includes the effects of vibrations and of spin–orbit coupling, which usually narrow it, and an optical one is lower again by the exciton's binding. Where the gap is indirect, a value that isn't said to be direct or indirect may be the lowest direct gap.", "Measured: band gap 0.29 eV (marcasite, single crystal, electrical resistivity).", "Measured: band gap 0.29 eV (orthorhombic marcasite-type, single crystal, electrical resistivity).", "Measured: band gap 0.3 eV (powder, 300 K, thermal activation of conductivity).", "Measured: smallest direct gap 0.79 eV (orthorhombic marcasite-type, single crystal, along c, infrared reflectivity)."], "structure": {"cell": {"a": 5.979, "b": 6.714, "c": 3.214}, "sites": [["Ru", "2a", 0, 0, 0], ["Sb", "4g", 0.1825, 0.3588, 0]], "relaxed_in": "r²SCAN", "starting_structure": "a measured one from the Crystallography Open Database"}, "ground_state": {"method": "r²SCAN", "program": "dft", "energy_above_hull_meV_per_atom": 0, "band_gap_eV": 0.15, "band_gap_with_spin_orbit_eV": 0.18, "magnetic_order": "none"}, "run_times": {"this_property": ["HSE06 single point with band energies, 4 runs (6 atoms): from 17 s (45 k-points, bands at 3 k-points) to 68 s (108 k-points, bands at 10 k-points) on 16 vCPUs (AMD EPYC), summing to 3.0 min.", "HSE06+SOC single point with band energies (6 atoms, 45 k-points, bands at 3 k-points): 2.4 min on 16 vCPUs (AMD EPYC).", "Together these used 86 vCPU-minutes."]}}